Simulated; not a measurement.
{"formula": "Sc3Zr3RuBi2", "space_group": "P-62m", "property": "plasma frequency and Fermi velocity", "method": {"name": "r²SCAN", "program": "The DFT code and BoltzTraP2 26.3.1", "known_error": "In our tests on 28 metals, its plasma frequencies missed the measured ones by 13% in the median and were mostly too high, most of all in the magnets Fe and FeSn, at 1.7 and 2.6 times the measured."}, "notes": ["BoltzTraP2 interpolated the bands from 108 irreducible k-points. The sums over the Fermi surface are at 300 K, without spin–orbit coupling. The plasma frequency is Drude's, unscreened. All electrons are taken to have one mean free path λ, which isn't calculated. Correlations that make electrons heavier are left out."], "structure": {"cell": {"a": 7.819, "c": 3.813}, "sites": [["Sc", "3f", 0.2371, 0, 0], ["Zr", "3g", 0.6116, 0, 0.5], ["Ru", "1b", 0, 0, 0.5], ["Bi", "2c", "1/3", "2/3", 0]], "relaxed_in": "r²SCAN", "starting_structure": "a calculated one from the Open Quantum Materials Database"}, "values": {"plasma_frequency_eV": 1.96, "rms_fermi_velocity_1e5_m_per_s": 1.94, "resistivity_times_mean_free_path_1e-16_ohm_m2": 26.8, "lowest_plasma_frequency_eV": 1.88, "highest_plasma_frequency_eV": 2.1, "resistivity_times_mean_free_path_along_best_axis_1e-16_ohm_m2": 24.3, "resistivity_times_mean_free_path_along_worst_axis_1e-16_ohm_m2": 28.3}, "ground_state": {"method": "r²SCAN", "program": "dft", "energy_above_hull_meV_per_atom": 107, "magnetic_order": "none"}, "notes_on_the_results": {"notes": ["The plasma frequency is 1.88 eV in the ab plane and 2.10 along c, with a root mean square of 1.96. On their own k-mesh, these sums have 0.88 states per eV and atom at the Fermi level.", "The resistivity times λ is 28.3 × 10⁻¹⁶ Ω m² in the ab plane and 24.3 along c, with a harmonic mean of 26.8."]}, "run_times": {"this_property": ["r²SCAN single point with band energies (9 atoms, 250 k-points, bands at 49 k-points): 25 s on 4 vCPUs (Intel Xeon).", "r²SCAN single point with band energies, 2 runs (9 atoms, 250 k-points): 15 s (bands at 320 k-points) and 21 s (bands at 108 k-points) on 16 vCPUs.", "BoltzTraP2, band interpolation and Boltzmann transport, 2 runs (9 atoms, 9 bands): 3 s (49 irreducible k-points) and 4 s (108 irreducible k-points) on 4 vCPUs (AMD EPYC).", "Together these used 12 vCPU-minutes."]}}